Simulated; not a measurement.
{"formula": "AgAlSe2", "space_group": "I-42d", "property": "point defect", "of": {"defect": "Sr on Ag's site"}, "method": {"name": "HSE06 supercell at one k-point, with the atoms held where r²SCAN left them after a search in PBEsol, and corrected for its size", "program": "VASP 6.6.1, with our DFT code for the band gap and the permittivities, and pydefect 0.10.1 for the correction", "known_error": "Twenty donors' levels were 0.13 eV from measured ones on average, but the eight deeper than 0.1 eV were 0.3 off and the worst 1.2."}, "notes": ["Charges from +1 to −1 were calculated, in a supercell of 48 atoms whose images lie 11.0 Å apart. There, at one k-point, VASP relaxed eight defect structures with PBEsol, and then, with r²SCAN, the best at each charge that the defect held. A relaxation stops, often at its first step in the second functional, once it is predicted to gain under 4 meV more in the first or 8 meV in the second, and that gain is counted. One that runs out of steps may have up to 50 meV left. The size correction (after Kumagai and Oba) uses a static permittivity of 8.2 to 8.6 by axis.", "A DX centre isn't ruled out, since the search has missed that deep state of charge −1 in other such donors. Only the nearest neighbours are listed, so longer bonds may be left out.", "A shallow level's depth isn't the hybrid's own, since the model takes its mass and permittivity from the study in r²SCAN.", "The remaining notes are on the crystal's structure and ground state.", "r²SCAN puts Cu's and Ag's filled d levels too high, so such a compound's gap is typically 0.6 to 1.1 eV too narrow, and can close."], "caution": "Some of these results are doubtful; see the notes after them.", "values": {"host_band_gap_eV": 2.31, "stable_charges": [1, 0], "transition_levels": [{"charges": "+1/0", "above_valence_band_eV": 2.27, "below_conduction_band_eV": 0.03, "kind": "shallow donor"}]}, "structure": {"cell": {"a": 6.001, "c": 10.935}, "sites": [["Ag", "4a", 0, 0, 0], ["Al", "4b", 0, 0, 0.5], ["Se", "8d", 0.2875, 0.25, 0.125]], "relaxed_in": "r²SCAN", "starting_structure": "a measured one from the Crystallography Open Database"}, "ground_state": {"method": "r²SCAN", "program": "our DFT code", "energy_above_hull_meV_per_atom": 0, "magnetic_order": "none"}, "notes_on_the_results": {"notes": ["VASP then ran HSE06 on two of the defect's structures and on the perfect cell, with the atoms held. Those are the states that were stable in r²SCAN or might become so, and the hybrid hasn't tested any other charge. The valence-band top is the perfect cell's highest level, moved by r²SCAN's step from its k-point to the true top, and the gap of 2.3 eV is HSE06's by our DFT code.", "As the Fermi level rises through the gap, the defect's charge goes from +1 to 0. (+1/0) is shallow: no deeper state of its electron was found, and a hydrogen-like model with a calculated band mass of 0.17 free-electron masses binds it by roughly 0.033 eV. No negative state was found to be stable in the gap.", "Counting from the valence-band top, the study from r²SCAN's energies, in the same gap, has (+1/0) shallow, about 0.033 eV from its own band's edge by a hydrogen-like model.", "At a charge of +1, it has 4 Se at 2.94 Å, where Ag had 4 Se at 2.66 Å.", "In HSE06 some of the charge is in a band at a charge of 0, so that state is left out.", "These further numbers aren't settled. A state at a charge of 0 isn't counted, since some of the charge is in a band. If it is counted, then by HSE06's own states, at +1 and 0, (+1/0) lies 0.68 eV inside the conduction band. The energy of so spread an electron depends on the cell. At its one k-point, the perfect crystal's lowest empty level lies 0.99 eV above the conduction-band bottom, and the electron gains up to 0.11 eV by exchange with itself."]}, "run_times": {"this_property": ["Our DFT code, r²SCAN single point (8 atoms, 75 k-points): 19 s on 4 vCPUs (Intel Xeon).", "Our DFT code, HSE06 single point with band energies (8 atoms, 75 k-points, bands at 2 k-points): 33 s on 16 vCPUs (Intel Xeon).", "Our DFT code, r²SCAN single point with band energies (8 atoms, 5×5×5 k-mesh, bands at 4 k-points): 10 s on 4 vCPUs (Intel Xeon).", "Our DFT code, r²SCAN DFPT Γ-point phonons, permittivity and Born charges with their ground state (8 atoms, 75 k-points, 672-point k-mesh for the field's response in a reduced basis): 12 min on 16 vCPUs (Intel Xeon).", "pydefect, finite-size charge corrections, 8 runs: 2 to 3 s each on 4 vCPUs (AMD EPYC), summing to 17 s.", "Its runs, timed or not, include those on the perfect crystal, and the semilocal search for the defect's structures."]}}